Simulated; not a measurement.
{"material": "amorphous Al₂O₃ on monolayer WSe₂", "family": "amorphous insulators on monolayer channels", "design": {"channel": "WSe2", "host": "Al", "guest": null, "share": 0.4, "nitrogen": 0}, "what": "one periodic stack of amorphous Al₂O₃ and monolayer WSe₂, with two interfaces", "formula": "Al58W12H8O91Se24", "method": "A stack is periodic, with one perfect trigonal prismatic sheet of 12 formula units between the two faces of a film of the insulator. The film was melted and quenched alone by the learned potential PET-MAD, with every mass set to 25 u, and four hydrogens on each face, which extra anions balance (two H₂O in an oxide). Restraints kept it within 21 Å, the anions apart, and each hydrogen on an anion near its face. That potential, with D3's dispersion, laid the sheet on the film and set the stack's height. Then r²SCAN+rVV10 relaxed its atoms for up to about eight steps at Γ, and r²SCAN at one other k-point lined up the sheet and the film's middle by the potentials at their atoms. The insulator's edges are medians over 6 cells of the glass alone, which PET-MAD quenched and r²SCAN relaxed. They are from PBE0 with 1/ε∞ of exact exchange, in one snapshot of PET-MAD's zero-point and 300 K vibrations. The sheet is cut from the 2H crystal, as r²SCAN+rVV10 relaxes that. Its edges are the free sheet's in HSE06, each moved as spin–orbit coupling moves r²SCAN's. The code is our DFT code, but for the crystal, the spin–orbit shifts and the glass's ε∞, which are VASP's.", "check_against_measurements": {"summary": "This method failed its check, against 20 barriers for holes by photoemission on MoS₂ and WS₂ of one or more layers. A change of insulator was 1.31 eV off (root mean square), where 0.5 was allowed and predicting no change gives 1.28. The values were 1.0 eV off, and the worst, one each of TiO₂ and ZnO, 2.5 eV. Three changes of channel on silica were 0.95 eV off, against 0.57. Six conduction edges by internal photoemission were from 0.4 eV too low to 1.4 eV too high. These figures are from before hydrogen was tethered to the anions in the melt. The channel's gap, which the barrier for electrons subtracts, is unchecked, as are the density, the permittivity and the bonds.", "properties": {}}, "caveats": ["The barriers rest on the dipoles of the film's faces, which the potential and the assumed amount of hydrogen set, and the standard errors leave that out. The potential feels no long-range field, and nothing keeps a film unpolarised. So a stack's barriers are for the film's middle, between faces whose own can differ by 2 eV. An insulator that is grown on a sheet may meet it quite differently, and its screening of the sheet's gap isn't included.", "A stack has a gap if r²SCAN gives it over 0.3 eV at its one k-point. The others are averaged in, and the mean is unsound if they are the majority.", "By our own rule, a cell is partly crystallised if its cations' strongest Bragg peak is over half a perfect crystal's. Glassy ones have 0.15 to 0.4 of it, and some lie between.", "The hybrid's gaps of these glasses can miss those of real films by about 2 eV either way. Silica's is 9.9 eV against a measured 8.9 (Afanas'ev and Stesmans, 2000).", "The quick quench leaves defects in some films, such as molecules of water, or silicon with under four anions."], "this_stack": {"electron_barrier_ev": 1.88, "hole_barrier_ev": 3.607, "r2scan_gap_at_one_k_point_ev": 2.286}, "mean_of_all_stacks": {"electron_barrier_ev": 1.333, "hole_barrier_ev": 4.154, "percent_with_a_gap": 100.0}, "partly_crystallised": false, "strongest_bragg_peak_of_the_cations": 0.177, "closest_pair_across_without_hydrogen": {"atoms": "Se–O", "angstrom": 2.95}, "hydrogens_on_no_anion": 0, "quench_ps": 14.1, "structure_from_learned_potential": {"lattice_angstrom": [[11.424, 0.0, 0.0], [-5.712, 9.894, 0.0], [0.0, 0.0, 25.667]], "sites_fractional": [["W", 0.155, 0.6637, 0.0629], ["Se", 0.8223, 0.3308, 0.9979], ["Se", 0.8214, 0.3287, 0.127], ["W", 0.3211, 0.9966, 0.0623], ["Se", 0.9887, 0.6647, 0.9989], ["Se", 0.9887, 0.6637, 0.1282], ["W", 0.1557, 0.1637, 0.0621], ["Se", 0.8218, 0.8283, 0.9992], ["Se", 0.8208, 0.8309, 0.1279], ["W", 0.3217, 0.4966, 0.0623], ["Se", 0.988, 0.1629, 0.9975], ["Se", 0.9888, 0.1634, 0.1265], ["W", 0.4867, 0.8288, 0.0615], ["Se", 0.1552, 0.4973, 0.9976], ["Se", 0.155, 0.4966, 0.1275], ["W", 0.4879, 0.3299, 0.0625], ["Se", 0.1541, 0.996, 0.9976], ["Se", 0.1559, 0.9981, 0.1277], ["W", 0.654, 0.6621, 0.0632], ["Se", 0.3219, 0.33, 0.9972], ["Se", 0.3215, 0.3302, 0.1273], ["W", 0.8211, 0.9966, 0.0623], ["Se", 0.489, 0.6625, 0.9974], ["Se", 0.4872, 0.6635, 0.1272], ["W", 0.6537, 0.1627, 0.0619], ["Se", 0.3202, 0.8297, 0.9972], ["Se", 0.3221, 0.8305, 0.1272], ["W", 0.8219, 0.4975, 0.0632], ["Se", 0.4875, 0.1631, 0.9973], ["Se", 0.4882, 0.1631, 0.1271], ["W", 0.9892, 0.8306, 0.0636], ["Se", 0.6555, 0.4968, 0.9981], ["Se", 0.6543, 0.4959, 0.1279], ["W", 0.9894, 0.3304, 0.0623], ["Se", 0.6547, 0.9965, 0.9973], ["Se", 0.6522, 0.995, 0.1256], ["O", 0.6091, 0.5917, 0.457], ["Al", 0.3638, 0.1154, 0.6171], ["O", 0.8435, 0.0444, 0.422], ["Al", 0.8388, 0.0892, 0.2873], ["O", 0.7934, 0.0788, 0.2225], ["O", 0.003, 0.4712, 0.8013], ["O", 0.1926, 0.3313, 0.5693], ["O", 0.5404, 0.3169, 0.5009], ["O", 0.5351, 0.7633, 0.4143], ["O", 0.9383, 0.2384, 0.7317], ["Al", 0.7906, 0.1255, 0.6869], ["Al", 0.8697, 0.4531, 0.4062], ["O", 0.9971, 0.5918, 0.2537], ["Al", 0.1013, 0.3552, 0.709], ["Al", 0.2624, 0.8163, 0.7876], ["O", 0.728, 0.704, 0.7334], ["Al", 0.8158, 0.5977, 0.6839], ["Al", 0.9592, 0.6037, 0.8003], ["Al", 0.5837, 0.4703, 0.5976], ["O", 0.3904, 0.2428, 0.411], ["O", 0.3154, 0.2208, 0.7447], ["Al", 0.2786, 0.7924, 0.5883], ["O", 0.7037, 0.0304, 0.6274], ["O", 0.9841, 0.31, 0.4819], ["Al", 0.6674, 0.7058, 0.5146], ["O", 0.4489, 0.521, 0.5893], ["Al", 0.9363, 0.9763, 0.4482], ["O", 0.2167, 0.6966, 0.7347], ["Al", 0.1129, 0.8864, 0.377], ["O", 0.6849, 0.5698, 0.5417], ["Al", 0.3514, 0.1244, 0.793], ["O", 0.0813, 0.4776, 0.6743], ["O", 0.5235, 0.2256, 0.7998], ["Al", 0.3759, 0.3987, 0.7486], ["O", 0.928, 0.5052, 0.344], ["O", 0.6447, 0.7543, 0.8297], ["Al", 0.672, 0.3772, 0.7824], ["Al", 0.2131, 0.9397, 0.5199], ["O", 0.2802, 0.6239, 0.5962], ["O", 0.6536, 0.1316, 0.7179], ["Al", 0.163, 0.2109, 0.518], ["O", 0.2113, 0.0596, 0.8319], ["Al", 0.0678, 0.9359, 0.8032], ["O", 0.6968, 0.4018, 0.7138], ["O", 0.5241, 0.4759, 0.785], ["O", 0.2217, 0.2992, 0.4585], ["O", 0.2344, 0.4379, 0.7577], ["Al", 0.529, 0.7924, 0.7998], ["Al", 0.5654, 0.0292, 0.5958], ["Al", 0.6388, 0.1352, 0.3714], ["O", 0.5106, 0.1196, 0.6404], ["O", 0.636, 0.9702, 0.8032], ["O", 0.5165, 0.4904, 0.3635], ["Al", 0.9204, 0.9054, 0.5424], ["Al", 0.0826, 0.3057, 0.3254], ["O", 0.9293, 0.2846, 0.2906], ["O", 0.0662, 0.9911, 0.7369], ["O", 0.7684, 0.8443, 0.5744], ["O", 0.253, 0.1237, 0.5178], ["O", 0.368, 0.0209, 0.4726], ["O", 0.8052, 0.9734, 0.8982], ["Al", 0.3029, 0.6162, 0.7587], ["O", 0.3243, 0.7706, 0.441], ["Al", 0.6734, 0.4836, 0.4799], ["O", 0.2042, 0.0429, 0.6502], ["Al", 0.4593, 0.6911, 0.5879], ["Al", 0.1593, 0.4102, 0.4449], ["O", 0.1184, 0.8393, 0.4431], ["O", 0.2311, 0.29, 0.3457], ["O", 0.8161, 0.2744, 0.6483], ["O", 0.7889, 0.4135, 0.5043], ["Al", 0.4088, 0.1546, 0.3572], ["O", 0.7915, 0.8877, 0.2738], ["O", 0.3161, 0.9743, 0.577], ["O", 0.1452, 0.7574, 0.3459], ["O", 0.7737, 0.5482, 0.8111], ["O", 0.7638, 0.5999, 0.3107], ["O", 0.8337, 0.8245, 0.4827], ["O", 0.9067, 0.1559, 0.8293], ["Al", 0.3484, 0.376, 0.3979], ["O", 0.0029, 0.1229, 0.3117], ["Al", 0.1858, 0.4822, 0.5587], ["O", 0.5697, 0.7463, 0.6447], ["O", 0.2246, 0.5417, 0.4938], ["Al", 0.8965, 0.2163, 0.4265], ["Al", 0.9429, 0.4291, 0.6294], ["O", 0.971, 0.5919, 0.8789], ["Al", 0.4345, 0.9469, 0.4323], ["O", 0.4057, 0.2859, 0.6121], ["Al", 0.6735, 0.631, 0.797], ["O", 0.9231, 0.5649, 0.6421], ["Al", 0.6588, 0.2678, 0.6672], ["Al", 0.6782, 0.9249, 0.3932], ["Al", 0.8854, 0.8738, 0.7232], ["O", 0.8929, 0.894, 0.801], ["O", 0.7316, 0.7975, 0.3703], ["O", 0.4521, 0.0321, 0.3703], ["O", 0.9507, 0.6317, 0.7326], ["O", 0.6091, 0.0161, 0.4271], ["Al", 0.6499, 0.455, 0.35], ["O", 0.661, 0.362, 0.6037], ["Al", 0.5686, 0.6301, 0.6906], ["O", 0.0983, 0.7899, 0.8071], ["O", 0.5814, 0.2752, 0.3385], ["Al", 0.9056, 0.2949, 0.7934], ["O", 0.5103, 0.7103, 0.5179], ["O", 0.1841, 0.7625, 0.5281], ["Al", 0.9635, 0.658, 0.3093], ["O", 0.4564, 0.8551, 0.5879], ["O", 0.822, 0.9713, 0.6916], ["Al", 0.3217, 0.3763, 0.6257], ["O", 0.3272, 0.52, 0.4127], ["O", 0.4119, 0.469, 0.686], ["O", 0.7089, 0.0437, 0.3367], ["Al", 0.7238, 0.8913, 0.6333], ["Al", 0.5921, 0.1047, 0.7822], ["O", 0.7444, 0.2692, 0.8037], ["Al", 0.0816, 0.869, 0.6317], ["O", 0.1665, 0.2672, 0.6723], ["O", 0.0167, 0.449, 0.5675], ["O", 0.045, 0.3284, 0.3904], ["Al", 0.1551, 0.7134, 0.4628], ["Al", 0.3959, 0.6663, 0.4602], ["Al", 0.1789, 0.1303, 0.7007], ["Al", 0.9908, 0.4588, 0.2876], ["O", 0.7863, 0.2715, 0.4039], ["Al", 0.0777, 0.638, 0.6883], ["O", 0.0534, 0.8879, 0.564], ["Al", 0.8088, 0.7756, 0.3161], ["Al", 0.7861, 0.9542, 0.8314], ["O", 0.056, 0.0056, 0.4008], ["O", 0.6653, 0.5729, 0.652], ["O", 1.0, 0.0656, 0.5094], ["O", 0.1588, 0.4776, 0.2993], ["Al", 0.1278, 0.1111, 0.3463], ["O", 0.7343, 0.4835, 0.4125], ["Al", 0.653, 0.2884, 0.5428], ["O", 0.9276, 0.8003, 0.6674], ["O", 0.3873, 0.9865, 0.7793], ["O", 0.9763, 0.8178, 0.3275], ["O", 0.1658, 0.7747, 0.6418], ["O", 0.3541, 0.7354, 0.8143], ["O", 0.6244, 0.1296, 0.5412], ["Al", 0.3925, 0.1847, 0.4752], ["O", 0.0108, 0.5468, 0.4504], ["Al", 0.9482, 0.4333, 0.506], ["Al", 0.5892, 0.6495, 0.3974], ["O", 0.4775, 0.6857, 0.7433], ["O", 0.238, 0.0456, 0.3374], ["H", 0.2318, 0.5514, 0.3177], ["H", 0.7927, 0.8866, 0.2362], ["H", 0.2216, 0.7954, 0.3228], ["H", 0.8125, 0.164, 0.2081], ["H", 0.9953, 0.5216, 0.8775], ["H", 0.7671, 0.8925, 0.9187], ["H", 0.9231, 0.1658, 0.8665], ["H", 0.8836, 0.5521, 0.8956]]}, "structure_after_r2scan": {"lattice_angstrom": [[11.424, 0.0, 0.0], [-5.712, 9.894, 0.0], [0.0, 0.0, 25.667]], "sites_fractional": [["W", 0.1106, 0.6344, 0.0664], ["Se", 0.7781, 0.3018, 0.0013], ["Se", 0.7774, 0.3002, 0.131], ["W", 0.2773, 0.9675, 0.0657], ["Se", 0.9431, 0.6345, 0.0021], ["Se", 0.9444, 0.635, 0.1318], ["W", 0.1118, 0.1348, 0.0654], ["Se", 0.7771, 0.8, 0.0023], ["Se", 0.7773, 0.8024, 0.1313], ["W", 0.2775, 0.4678, 0.066], ["Se", 0.945, 0.1356, 0.0007], ["Se", 0.9465, 0.1346, 0.1306], ["W", 0.4437, 0.8009, 0.0653], ["Se", 0.1108, 0.4681, 0.001], ["Se", 0.1111, 0.468, 0.1314], ["W", 0.4446, 0.3012, 0.066], ["Se", 0.1103, 0.9671, 0.0006], ["Se", 0.1119, 0.9688, 0.1312], ["W", 0.6099, 0.6334, 0.0666], ["Se", 0.2784, 0.3017, 0.0006], ["Se", 0.2775, 0.301, 0.1309], ["W", 0.7777, 0.9693, 0.0658], ["Se", 0.4446, 0.6339, 0.0008], ["Se", 0.4433, 0.6348, 0.1311], ["W", 0.6103, 0.1334, 0.0657], ["Se", 0.2763, 0.8005, 0.0005], ["Se", 0.2778, 0.8013, 0.131], ["W", 0.7771, 0.4681, 0.0668], ["Se", 0.444, 0.1344, 0.0007], ["Se", 0.4441, 0.1339, 0.1309], ["W", 0.945, 0.8018, 0.0667], ["Se", 0.6114, 0.4681, 0.0012], ["Se", 0.6102, 0.4672, 0.1318], ["W", 0.9453, 0.3013, 0.0662], ["Se", 0.6109, 0.9678, 0.0002], ["Se", 0.6089, 0.966, 0.1304], ["O", 0.6205, 0.5994, 0.4556], ["Al", 0.374, 0.1218, 0.6158], ["O", 0.8535, 0.0512, 0.4221], ["Al", 0.8455, 0.0941, 0.2861], ["O", 0.7741, 0.0773, 0.2252], ["O", 0.0132, 0.4772, 0.8001], ["O", 0.2035, 0.3388, 0.5681], ["O", 0.5507, 0.324, 0.4998], ["O", 0.5443, 0.7695, 0.4132], ["O", 0.9486, 0.2444, 0.7311], ["Al", 0.8003, 0.132, 0.6862], ["Al", 0.8778, 0.4582, 0.4051], ["O", 0.0101, 0.602, 0.2537], ["Al", 0.1112, 0.3617, 0.708], ["Al", 0.274, 0.8236, 0.7866], ["O", 0.7406, 0.71, 0.7326], ["Al", 0.8262, 0.6048, 0.6836], ["Al", 0.9711, 0.6107, 0.7996], ["Al", 0.5957, 0.4781, 0.5967], ["O", 0.4009, 0.2501, 0.4098], ["O", 0.3271, 0.2279, 0.7429], ["Al", 0.2889, 0.7992, 0.5872], ["O", 0.7131, 0.0366, 0.6268], ["O", 0.9949, 0.3189, 0.4803], ["Al", 0.6769, 0.7123, 0.5134], ["O", 0.4603, 0.5282, 0.5882], ["Al", 0.9466, 0.9835, 0.4477], ["O", 0.2275, 0.7037, 0.7335], ["Al", 0.1243, 0.8959, 0.3776], ["O", 0.6955, 0.5769, 0.5405], ["Al", 0.3637, 0.1321, 0.7916], ["O", 0.0912, 0.4838, 0.6731], ["O", 0.5351, 0.2339, 0.7989], ["Al", 0.3864, 0.4055, 0.7474], ["O", 0.9358, 0.5085, 0.3427], ["O", 0.656, 0.761, 0.8283], ["Al", 0.6855, 0.3832, 0.7818], ["Al", 0.2223, 0.9458, 0.5184], ["O", 0.2905, 0.6307, 0.5951], ["O", 0.6635, 0.1383, 0.717], ["Al", 0.1733, 0.218, 0.517], ["O", 0.2234, 0.068, 0.8305], ["Al", 0.0797, 0.9437, 0.8021], ["O", 0.7085, 0.4086, 0.713], ["O", 0.5341, 0.4843, 0.7836], ["O", 0.2304, 0.3051, 0.4572], ["O", 0.2451, 0.4448, 0.7564], ["Al", 0.5402, 0.7991, 0.7987], ["Al", 0.5756, 0.0356, 0.5948], ["Al", 0.6488, 0.1398, 0.3711], ["O", 0.5213, 0.1266, 0.639], ["O", 0.6478, 0.9769, 0.8022], ["O", 0.5262, 0.498, 0.3621], ["Al", 0.9296, 0.9119, 0.5419], ["Al", 0.0912, 0.3114, 0.3235], ["O", 0.9373, 0.2899, 0.2889], ["O", 0.0779, 0.9981, 0.7358], ["O", 0.7771, 0.8505, 0.5736], ["O", 0.263, 0.1307, 0.5167], ["O", 0.3801, 0.0295, 0.472], ["O", 0.8127, 0.9749, 0.8979], ["Al", 0.3141, 0.6235, 0.7576], ["O", 0.3334, 0.7778, 0.4397], ["Al", 0.6835, 0.4908, 0.4786], ["O", 0.2145, 0.0489, 0.649], ["Al", 0.4699, 0.6979, 0.587], ["Al", 0.1692, 0.417, 0.4434], ["O", 0.1301, 0.8524, 0.4448], ["O", 0.2406, 0.2967, 0.344], ["O", 0.8267, 0.281, 0.6474], ["O", 0.799, 0.4204, 0.5029], ["Al", 0.4194, 0.1619, 0.3558], ["O", 0.8074, 0.897, 0.2722], ["O", 0.3258, 0.9807, 0.5757], ["O", 0.1511, 0.7607, 0.3502], ["O", 0.7855, 0.5546, 0.8102], ["O", 0.7751, 0.6078, 0.3102], ["O", 0.8439, 0.8313, 0.482], ["O", 0.9177, 0.1622, 0.8293], ["Al", 0.3583, 0.3827, 0.3962], ["O", 0.0114, 0.1288, 0.3103], ["Al", 0.1959, 0.4893, 0.5576], ["O", 0.5792, 0.7527, 0.6442], ["O", 0.2343, 0.5482, 0.4925], ["Al", 0.9069, 0.2231, 0.4254], ["Al", 0.9525, 0.4359, 0.6281], ["O", 0.9941, 0.605, 0.8774], ["Al", 0.4453, 0.9542, 0.4321], ["O", 0.4161, 0.2924, 0.611], ["Al", 0.6845, 0.6369, 0.7963], ["O", 0.9335, 0.5719, 0.6413], ["Al", 0.6696, 0.275, 0.6663], ["Al", 0.6886, 0.9312, 0.3932], ["Al", 0.8968, 0.8808, 0.7224], ["O", 0.9048, 0.902, 0.8], ["O", 0.742, 0.805, 0.3693], ["O", 0.4631, 0.0401, 0.3701], ["O", 0.9616, 0.6386, 0.7318], ["O", 0.619, 0.0218, 0.427], ["Al", 0.6593, 0.4617, 0.3484], ["O", 0.6724, 0.3692, 0.6025], ["Al", 0.579, 0.6364, 0.6901], ["O", 0.1101, 0.798, 0.8056], ["O", 0.5905, 0.2829, 0.3367], ["Al", 0.9169, 0.3009, 0.7931], ["O", 0.5196, 0.7162, 0.5167], ["O", 0.1946, 0.7684, 0.527], ["Al", 0.974, 0.6645, 0.3097], ["O", 0.4667, 0.8617, 0.5867], ["O", 0.8319, 0.9778, 0.691], ["Al", 0.333, 0.3836, 0.6245], ["O", 0.3371, 0.5263, 0.4117], ["O", 0.422, 0.4754, 0.6848], ["O", 0.7191, 0.0488, 0.337], ["Al", 0.7334, 0.8976, 0.6328], ["Al", 0.6031, 0.1111, 0.7815], ["O", 0.7553, 0.2739, 0.8029], ["Al", 0.0918, 0.8752, 0.6306], ["O", 0.1765, 0.2735, 0.6712], ["O", 0.0268, 0.4559, 0.5663], ["O", 0.0546, 0.3346, 0.3888], ["Al", 0.1642, 0.7214, 0.4615], ["Al", 0.405, 0.6726, 0.459], ["Al", 0.1899, 0.137, 0.6994], ["Al", 0.9991, 0.4643, 0.2856], ["O", 0.7953, 0.277, 0.4032], ["Al", 0.088, 0.6446, 0.6874], ["O", 0.0631, 0.8941, 0.563], ["Al", 0.8209, 0.7837, 0.3154], ["Al", 0.7967, 0.9599, 0.8309], ["O", 0.0655, 0.0141, 0.3999], ["O", 0.6759, 0.5798, 0.6513], ["O", 0.0101, 0.0724, 0.509], ["O", 0.1664, 0.4805, 0.2958], ["Al", 0.1373, 0.118, 0.3448], ["O", 0.7427, 0.4888, 0.4112], ["Al", 0.6635, 0.2951, 0.5417], ["O", 0.9387, 0.8081, 0.6664], ["O", 0.3993, 0.9939, 0.7782], ["O", 0.9874, 0.8238, 0.3285], ["O", 0.1764, 0.7814, 0.6409], ["O", 0.3652, 0.7422, 0.8131], ["O", 0.6354, 0.1365, 0.5404], ["Al", 0.4024, 0.1924, 0.4742], ["O", 0.0195, 0.5555, 0.449], ["Al", 0.9592, 0.4422, 0.5049], ["Al", 0.5991, 0.6564, 0.396], ["O", 0.4885, 0.6922, 0.7422], ["O", 0.2478, 0.0523, 0.3371], ["H", 0.249, 0.5563, 0.308], ["H", 0.7857, 0.8836, 0.2356], ["H", 0.2357, 0.7828, 0.3343], ["H", 0.781, 0.1594, 0.2123], ["H", 0.0077, 0.5275, 0.8778], ["H", 0.7687, 0.8913, 0.9168], ["H", 0.9348, 0.173, 0.8664], ["H", 0.9203, 0.5863, 0.9008]]}, "definitions": "The barrier for holes is the channel's valence edge less the insulator's, and that for electrons is the insulator's conduction edge less the channel's. By our own rule, the glass's valence edge passes over one filled level for every 20 anions, which in oxides usually puts it 0.2 to 0.7 eV under the highest, and with nitrogen can put it further. Its conduction edge passes over up to as many empty levels that are spread over fewer than ten atoms.", "run_times": ["r²SCAN and HSE06 on the channel in our DFT code, 2 runs (3 to 12 atoms): 24 to 45 s each on 16 vCPUs (AMD EPYC, Intel Xeon).", "melt, quench and vibrations of the glass with PET-MAD, 6 runs (125 atoms): 1,840 to 2,189 s each on 4 vCPUs (Intel Xeon).", "r²SCAN relaxation of the glass in our DFT code, 6 runs (125 atoms): 111 to 282 s each on 16 vCPUs (AMD EPYC, Intel Xeon).", "levels of the glass in our DFT code, once with HSE06 and twice with dielectric-dependent PBE0, 6 runs (125 atoms): 141 to 354 s each on 16 vCPUs (AMD EPYC, Intel Xeon).", "melt and quench of the film with PET-MAD, 16 runs (157 atoms): 1,715 to 5,771 s each on 4 vCPUs (AMD EPYC).", "relaxation of the sheet on the film with PET-MAD and D3, 16 runs (193 atoms): 597 to 921 s each on 4 vCPUs (AMD EPYC).", "r²SCAN+rVV10 relaxation of the stack in our DFT code, 16 runs (193 atoms): 70 to 779 s each on 16 vCPUs (AMD EPYC, Intel Xeon)."]}